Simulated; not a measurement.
{"formula": "BaFe2Se3", "space_group": "Pmc2_1", "property": "sound speeds, the Debye temperature, and rough estimates of the thermal conductivity", "method": {"name": "Christoffel's equation for sound, starting from the crystal as relaxed in revPBE", "program": "dft", "run_in": "revPBE", "by_quantity": ["Debye temperature, longitudinal speed of sound, transverse speed of sound: revPBE, from the elastic constants"], "in_general": "The elastic constants, from strained cells in the ground state's own method, give the speeds and the Debye temperature. Cahill's model gives the conductivity of a glass, and Slack's formula a rough one for the crystal, with no scattering calculated and the anharmonicity guessed from Poisson's ratio. In our test on 51 measured crystals, with r²SCAN's elastic constants, Slack's was typically off by a factor of 2.6, either way. The ground state's own program gives the stresses. Our own scripts fit the elastic constants to them, and apply the published formulas."}, "values": {"longitudinal_sound_speed_of_a_polycrystal_in_km/s": 2.76, "shear_sound_speed_of_a_polycrystal_in_km/s": 1.48, "Debye_mean_of_the_sound_speeds_in_km/s": 1.59, "highest_sound_speed_in_any_direction_in_km/s": 3.63, "lowest_sound_speed_in_any_direction_in_km/s": 1.15, "acoustic_impedance_of_a_polycrystal_in_MRayl": 13.9, "Debye_temperature_from_the_elastic_constants_in_K": 159, "least_lattice_thermal_conductivity_at_300_K_by_Cahill's_model_in_W/(m_K)": 0.35, "lattice_thermal_conductivity_at_300_K_by_Slack's_formula_in_W/(m_K)": 0.4}, "structure": {"cell": {"a": 5.384, "b": 9.316, "c": 12.763}, "sites": [["Ba", "2a", 0, 0.2218, 0], ["Ba", "2b", 0.5, 0.2605, 0.3498], ["Fe", "4c", 0.2615, 0.1159, 0.6727], ["Fe", "4c", 0.2617, 0.4012, 0.7042], ["Se", "2a", 0, 0.0636, 0.2567], ["Se", "2a", 0, 0.2828, 0.5761], ["Se", "2a", 0, 0.4884, 0.3368], ["Se", "2b", 0.5, 0.005, 0.5325], ["Se", "2b", 0.5, 0.2309, 0.8193], ["Se", "2b", 0.5, 0.4169, 0.1098]], "relaxed_in": "revPBE", "starting_structure": "a measured one from the Crystallography Open Database"}, "notes_on_the_results": {"notes": ["Sound, from the elastic constants by the DFT code's revPBE: in a polycrystal 2.76 km/s lengthwise and 1.48 in shear, from a bulk modulus of 23.6 GPa, a shear modulus of 11.1 GPa and a density of 5.04 g/cm³. Its acoustic impedance is 13.9 MRayl.", "The three waves' speeds in km/s are 3.63, 1.82 and 1.15 along a; 3.08, 1.82 and 1.59 along b; 2.00, 1.59 and 1.15 along c. Over all directions they range from 1.15 to 3.63.", "Debye temperature: 159 K, from a mean speed of 1.59 km/s, which is over the single crystal's directions and weights the slowest waves most.", "Cahill's model gives 0.35 W/(m K) at 300 K for the conductivity that its lattice would have as a glass, which is roughly the least that it could have.", "Slack's formula gives 0.39 W/(m K) at 300 K, for 24 atoms in the primitive cell and a Grüneisen parameter of 1.76, which is only guessed from Poisson's ratio, 0.30. No scattering of phonons was calculated."]}, "run_times": {"this_calculation": ["revPBE relaxation in a fixed cell for the elastic constants, 7 runs (48 atoms, 54 k-points, spin-polarised): from 5.7 min (6 steps) to 15 min (4 steps) on 16 vCPUs, summing to 56 min.", "revPBE single point for the elastic constants (48 atoms, 54 k-points, spin-polarised): 4.3 min on 16 vCPUs (Intel Xeon).", "Together these used 16 vCPU-hours."]}}